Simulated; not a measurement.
{"formula": "YScSe3", "space_group": "C2/m", "property": "point defect", "of": {"defect": "Y on Sc's site", "site": ["Sc", "2d", 0, 0.5, 0.5]}, "method": {"name": "HSE06 supercell at one k-point, with the atoms held where r²SCAN+rVV10 left them after a search in PBEsol, and corrected for its size", "program": "VASP 6.6.1, with our DFT code for the band gap and the permittivities, and pydefect 0.10.1 for the correction"}, "notes": ["Charges from +2 to −2 were calculated, in a supercell of 50 atoms whose images lie 11.0 Å apart. There, at one mean-value k-point, away from Γ, VASP relaxed 16 defect structures with PBEsol, and then, with r²SCAN+rVV10, the best at each charge that the defect held. A relaxation stops, often at its first step in the second functional, once it is predicted to gain under 4 meV more in the first or 8 meV in the second, and that gain is counted. One that runs out of steps may have up to 50 meV left. The size correction (after Kumagai and Oba) uses a static permittivity of 18 to 26 by axis. Of two sites it is on the one that is lowest at a charge of 0, by 0.10 eV in PBEsol. Its other charges were started only there, and on another site its levels may differ.", "VASP then ran HSE06 on one of the defect's structures and on the perfect cell, with the atoms held. Those are the states that were stable in r²SCAN or might become so, and the hybrid hasn't tested any other charge. The valence-band top is the perfect cell's highest level, moved by r²SCAN's step from its k-point to the true top, and the gap of 1.4 eV is HSE06's by our DFT code.", "An electron that might trap itself beside it wasn't sought. Only the nearest neighbours are listed, so longer bonds may be left out."], "caution": "The crystal's structure or ground state is in some doubt; see the notes after the results.", "structure": {"cell": {"a": 6.822, "b": 12.063, "c": 6.68, "beta": 109.79}, "sites": [["Y", "4g", 0, 0.3318, 0], ["Sc", "2a", 0, 0, 0], ["Sc", "2d", 0, 0.5, 0.5], ["Se", "4i", 0.25, 0, 0.743], ["Se", "8j", 0.244, 0.156, 0.2535]], "relaxed_in": "r²SCAN+rVV10", "starting_structure": "a calculated one from the Alexandria database"}, "values": {"host_band_gap_eV": 1.44, "stable_charges": [0], "transition_levels": []}, "ground_state": {"method": "r²SCAN+rVV10", "program": "our DFT code", "energy_above_hull_meV_per_atom": 25, "magnetic_order": "none"}, "notes_on_the_results": {"notes": ["The defect is neutral at every Fermi level, with no level found in the gap. No positive state was found to be stable in the gap. No negative state was found to be stable in the gap.", "Counting from the valence-band top, the study from r²SCAN+rVV10's energies, in the same gap, has no level in the gap.", "At a charge of 0, it has 6 Se at 2.80 Å, where Sc had 6 Se at 2.72 Å.", "The remaining notes are on the crystal's structure and ground state.", "At its size, the gap in r²SCAN+rVV10 is typically 20 to 40% too narrow, by our tests, and can be under half the real one."], "on_the_method": {"known_error": "This sort of defect wasn't checked systematically, but donors' levels deeper than 0.1 eV were 0.3 eV from measured ones on average, and anion vacancies' 0.5 eV."}}, "run_times": {"this_property": ["Our DFT code, r²SCAN single point, 2 runs (10 atoms): 8 s (36 k-points) and 21 s (180 k-points) on 4 vCPUs (AMD EPYC).", "Our DFT code, r²SCAN single point with band energies, 3 runs (10 atoms): from 12 s (80 k-points, bands at 4 k-points) to 25 s (36 k-points, bands at 68 k-points) on 4 vCPUs (AMD EPYC), summing to 50 s.", "Our DFT code, HSE06 single point (10 atoms, 4×4×4 k-mesh): 78 s on 16 vCPUs (AMD EPYC).", "Our DFT code, r²SCAN DFPT Γ-point phonons, permittivity and Born charges with their ground state (10 atoms, 4×4×4 k-mesh, further k-points of its own for the field's response): 65 s on 16 vCPUs (AMD EPYC).", "pydefect, finite-size charge corrections, 14 runs: 2 to 4 s each on 4 vCPUs, summing to 35 s.", "Its runs, timed or not, include those on the perfect crystal, and the semilocal search for the defect's structures."]}}